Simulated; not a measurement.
{"material": "amorphous Al₅₉Hf₄₁ oxynitride with 18% N", "family": "amorphous high-κ oxides", "design": {"base": "Al", "second": "Hf", "second_percent": 41, "third": null, "third_percent": 0, "fourth": null, "fourth_percent": 0, "nitrogen": 18}, "nominal_atomic_percent": {"Al": 23.01, "Hf": 15.99, "N": 10.98, "O": 50.02}, "method": "One cell of this glass, which learned potentials quenched from the melt and DFT then relaxed. One cell's values scatter about the glass's. Springs kept the hot anions from pairing. So fast a quench leaves more disorder than a real glass has, and the composition may really crystallise or unmix. VASP then calculated the cells in r²SCAN+rVV10 at one k-point, without spin. A cell counts as relaxed if no force is over 0.15 eV/Å. A learned potential proposes how the ions follow a strain or a field, and directions in which it slides are pinned. That can leave one cell's modulus a fifth too high. The moduli are Voigt's averages, an upper bound. Neighbours are counted within 1.32 times the cation's usual distance to its three nearest anions, and their means are over the cations. The mean bond length averages each kind of bond's median. The formation energy is from the elements' crystals and molecules, whose runs had their own cutoff and k-meshes, with no correction. The electrons' responses are plain r²SCAN's. The spectrum is of independent electrons on a finer mesh, with the empty bands raised by HSE06's shift. Tauc's line is fitted where α is 30,000 to 200,000 per cm, and no gap is given where it ends well below the cells' lowest transitions. The index is at 633 nm, from ε∞ in a finite field, with that spectrum's dispersion.", "check_against_measurements": {"summary": "Against measurements on dense films and bulk glasses of oxides and oxynitrides, this method's mean error, and its root-mean-square error in a change, were: density 1% low and 5% (45 cases); Young's modulus 18% low and 21% (29 cases); index 1% high and 3% (34 cases); dielectric constant κ 3% low and 37% (76 cases); Tauc gap 13% low and 23% (31 cases, and 1 with no value). Over amorphous materials of all sorts, they were 1% high and 2% for 50 bond lengths, and 1% high and 13% for 53 coordination numbers. No formation energy or thermal conductivity was compared.", "properties": {"density": {"bar": "met", "least_change_taken_as_resolved": "12%"}, "Young's modulus": {"bar": "missed, with an error in a change of 21% (23% among films), against a bar of 11% and 64% for predicting no change", "least_change_taken_as_resolved": "26%"}, "refractive index": {"bar": "missed, with an error in a change of 4.1% among films, against a bar of 3.5% and 19% for predicting no change", "least_change_taken_as_resolved": "7%"}, "dielectric constant κ": {"bar": "missed, with an error in a change of 37% (45% among films), against a bar of 15% and 90% for predicting no change", "least_change_taken_as_resolved": "57%"}, "Tauc gap": {"bar": "missed, with an error in a change of 23%, against a bar of 9% and 39% for predicting no change", "least_change_taken_as_resolved": "26%"}, "mean bond length": {"bar": "missed, with an error in a change of 2.7% among films, against a bar of 2% and 22% for predicting no change", "least_change_taken_as_resolved": "4%"}, "mean coordination number": {"bar": "missed, with an error in a change of 13% (15% among films), against a bar of 10% and 69% for predicting no change", "least_change_taken_as_resolved": "17%"}}}, "atoms_in_the_cell": {"Al": 23, "Hf": 16, "N": 11, "O": 50}, "density_g_per_cm3": 6.352, "youngs_modulus_gpa": 148.459, "mean_coordination": 5.128, "mean_bond_length_angstrom": 1.973, "formation_energy_ev_per_atom": -3.03, "static_dielectric_constant": 15.532, "refractive_index": 1.999, "tauc_gap_ev": 4.108, "bulk_modulus_gpa": 106.366, "shear_modulus_gpa": 58.569, "electronic_dielectric_constant": 3.864, "hse06_gap_between_levels_at_gamma_ev": 3.592, "failures": [], "structure_from_the_learned_potential": {"cubic_cell_side_angstrom": 10.519, "positions_angstrom": {"Al": [[7.719, 4.361, 1.47], [7.25, 10.198, 2.145], [2.392, 3.572, 7.704], [3.428, 4.433, 3.045], [5.002, 6.935, 10.483], [8.666, 5.282, 6.694], [6.339, 7.172, 6.067], [8.387, 2.917, 9.146], [5.125, 2.123, 2.433], [4.295, 4.915, 5.765], [3.41, 5.585, 8.936], [7.757, 7.351, 1.3], [2.174, 7.035, 2.312], [5.626, 3.611, 10.055], [0.01, 7.065, 10.072], [7.71, 5.865, 9.124], [10.198, 5.935, 2.202], [5.3, 9.604, 7.699], [2.26, 0.49, 7.0], [0.178, 4.54, 8.652], [6.464, 2.898, 7.047], [0.31, 2.302, 6.057], [10.366, 0.159, 1.955]], "Hf": [[1.825, 1.834, 3.534], [9.147, 2.774, 3.692], [1.042, 5.26, 5.278], [3.639, 1.182, 9.853], [0.66, 3.423, 0.907], [8.315, 9.725, 9.627], [8.493, 10.511, 6.576], [0.347, 8.046, 7.008], [2.709, 8.828, 10.062], [6.66, 4.87, 4.128], [3.288, 9.862, 2.566], [8.531, 8.43, 4.167], [5.601, 0.34, 4.885], [3.381, 8.254, 5.563], [4.964, 7.437, 2.938], [0.33, 1.12, 9.301]], "N": [[5.06, 6.308, 4.874], [10.11, 3.121, 9.663], [2.843, 8.063, 3.617], [2.971, 10.489, 0.732], [4.318, 8.165, 1.155], [7.18, 9.507, 5.269], [3.833, 1.184, 3.422], [10.416, 1.981, 2.227], [9.514, 5.929, 8.636], [7.393, 4.161, 10.217], [0.743, 3.915, 6.949]], "O": [[4.886, 9.167, 4.039], [8.604, 1.149, 8.791], [7.545, 6.747, 4.797], [6.747, 1.356, 6.272], [9.989, 6.372, 5.977], [8.916, 10.044, 2.772], [6.763, 6.979, 10.235], [2.98, 1.976, 7.892], [3.792, 7.245, 9.194], [8.41, 4.338, 5.034], [1.322, 10.44, 2.961], [4.683, 5.124, 10.099], [4.935, 2.369, 0.645], [5.053, 8.038, 6.894], [9.571, 9.286, 7.99], [1.016, 5.989, 3.279], [0.436, 3.387, 4.435], [7.352, 3.266, 2.808], [5.726, 3.861, 5.76], [5.033, 3.786, 3.102], [2.004, 10.422, 8.825], [9.007, 7.937, 0.058], [3.701, 4.765, 7.397], [8.045, 3.656, 7.535], [7.029, 9.674, 8.026], [4.215, 10.397, 6.401], [9.111, 7.2, 2.519], [1.82, 2.146, 10.346], [9.31, 1.559, 5.308], [6.876, 8.452, 2.435], [1.135, 7.781, 8.897], [3.56, 5.921, 2.211], [1.873, 9.303, 6.423], [6.387, 0.926, 3.005], [5.616, 2.707, 8.568], [9.39, 4.4, 2.14], [10.11, 10.414, 0.204], [7.127, 10.395, 0.469], [0.335, 1.05, 7.316], [1.855, 1.51, 5.495], [1.946, 4.647, 9.168], [2.929, 4.414, 4.766], [6.862, 5.826, 2.133], [9.805, 9.119, 5.506], [7.164, 6.168, 7.366], [2.265, 3.428, 2.245], [1.412, 7.849, 0.924], [2.076, 6.765, 6.183], [4.471, 9.967, 9.159], [0.343, 5.6, 0.597]]}}, "structure_relaxed_by_dft": {"cubic_cell_side_angstrom": 10.502, "positions_angstrom": {"Al": [[7.7, 4.362, 1.466], [7.244, 10.185, 2.15], [2.382, 3.562, 7.689], [3.416, 4.427, 3.034], [4.983, 6.938, 10.466], [8.661, 5.263, 6.686], [6.32, 7.154, 6.051], [8.364, 2.906, 9.126], [5.136, 2.13, 2.441], [4.282, 4.882, 5.75], [3.403, 5.586, 8.911], [7.736, 7.345, 1.311], [2.174, 7.02, 2.307], [5.62, 3.62, 10.042], [0.026, 7.07, 10.068], [7.703, 5.884, 9.103], [10.178, 5.915, 2.196], [5.291, 9.59, 7.694], [2.26, 0.481, 6.985], [0.177, 4.542, 8.64], [6.46, 2.885, 7.04], [0.303, 2.293, 6.032], [10.36, 0.148, 1.952]], "Hf": [[1.824, 1.829, 3.519], [9.12, 2.746, 3.67], [1.03, 5.248, 5.255], [3.641, 1.201, 9.838], [0.661, 3.428, 0.893], [8.294, 9.699, 9.617], [8.494, 10.493, 6.577], [0.345, 8.017, 7.002], [2.708, 8.825, 10.036], [6.654, 4.852, 4.13], [3.287, 9.837, 2.556], [8.528, 8.413, 4.172], [5.584, 0.344, 4.887], [3.377, 8.233, 5.563], [4.969, 7.421, 2.947], [0.327, 1.109, 9.28]], "N": [[5.028, 6.294, 4.874], [10.085, 3.116, 9.642], [2.844, 8.037, 3.617], [2.949, 10.492, 0.731], [4.305, 8.165, 1.159], [7.179, 9.498, 5.252], [3.841, 1.183, 3.418], [10.404, 1.972, 2.206], [9.505, 5.941, 8.596], [7.39, 4.177, 10.189], [0.73, 3.908, 6.933]], "O": [[4.87, 9.152, 4.05], [8.591, 1.141, 8.778], [7.51, 6.733, 4.771], [6.739, 1.342, 6.275], [9.955, 6.358, 5.934], [8.91, 10.029, 2.778], [6.745, 6.991, 10.217], [2.985, 1.97, 7.869], [3.786, 7.245, 9.167], [8.397, 4.323, 5.024], [1.324, 10.412, 2.964], [4.675, 5.126, 10.073], [4.933, 2.386, 0.656], [5.053, 8.035, 6.876], [9.576, 9.282, 8.004], [1.018, 5.962, 3.268], [0.425, 3.367, 4.42], [7.327, 3.26, 2.79], [5.723, 3.845, 5.754], [5.02, 3.785, 3.12], [2.007, 10.412, 8.805], [8.99, 7.909, 0.068], [3.693, 4.754, 7.381], [8.036, 3.646, 7.517], [7.018, 9.649, 8.017], [4.193, 10.379, 6.403], [9.094, 7.177, 2.52], [1.815, 2.152, 10.303], [9.288, 1.544, 5.292], [6.868, 8.45, 2.443], [1.143, 7.777, 8.887], [3.563, 5.913, 2.206], [1.863, 9.276, 6.418], [6.391, 0.928, 3.023], [5.62, 2.697, 8.568], [9.375, 4.377, 2.132], [10.096, 10.384, 0.206], [7.106, 10.39, 0.475], [0.325, 1.045, 7.29], [1.853, 1.502, 5.481], [1.94, 4.649, 9.148], [2.911, 4.39, 4.752], [6.835, 5.825, 2.127], [9.793, 9.096, 5.523], [7.155, 6.162, 7.343], [2.263, 3.419, 2.229], [1.407, 7.836, 0.93], [2.062, 6.741, 6.175], [4.459, 9.958, 9.149], [0.337, 5.585, 0.587]]}}, "run_times": ["melt and quench on the learned potential PET-MAD-S 1.6 (with VASP's single points, to correct its pressure), 6 runs (100 atoms): 4,144 to 9,706 s each on 4 vCPUs (AMD EPYC, Intel Xeon).", "r²SCAN+rVV10 relaxation in VASP, 6 runs (100 atoms): 305 to 463 s each on 16 vCPUs (AMD EPYC, Intel Xeon).", "r²SCAN response to a field in VASP, 4 runs (100 atoms): 671 to 2,299 s each on 16 vCPUs (AMD EPYC, Intel Xeon).", "r²SCAN+rVV10 force constants in VASP, 4 runs (100 atoms): 532 to 714 s each on 16 vCPUs (AMD EPYC).", "r²SCAN+rVV10 elastic constants in VASP, 6 runs (100 atoms): 747 to 1,820 s each on 16 vCPUs (AMD EPYC, Intel Xeon).", "HSE06 levels in VASP, 4 runs (100 atoms): 131 to 204 s each on 16 vCPUs (AMD EPYC, Intel Xeon).", "r²SCAN optical spectrum in VASP, 4 runs (100 atoms): 513 to 610 s each on 16 vCPUs (AMD EPYC, Intel Xeon)."]}